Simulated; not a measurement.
{"formula": "FeSnIrO6", "space_group": "P-31c", "property": "a calculation that gave no result", "of": {"calculation": "magnetocrystalline anisotropy", "settings": {"functional": "r2SCAN", "self-consistent": false}}, "method": {"name": "magnetocrystalline anisotropy, for the crystal as relaxed in r²SCAN+U (U = 2.5 eV on Fe)", "program": "dft"}, "notes": ["The remaining notes are on the crystal's structure and ground state.", "The magnetic orders were compared without spin–orbit coupling, which is strong on Ir, and can change which is lowest.", "r²SCAN+U can choose the wrong magnetic order, or give one to a crystal that really has none."], "caution": "The crystal's structure or ground state is in some doubt; see the notes after the results.", "structure": {"cell": {"a": 5.165, "c": 8.601}, "sites": [["Fe", "2b", 0, 0, 0], ["Sn", "2c", "1/3", "2/3", 0.25], ["Ir", "2d", "2/3", "1/3", 0.25], ["O", "12i", 0.0148, 0.3459, 0.6266]], "relaxed_in": "r²SCAN+U (U = 2.5 eV on Fe)", "starting_structure": "a calculated one from the Alexandria database"}, "ground_state": {"method": "r²SCAN+U", "program": "dft", "energy_above_hull_meV_per_atom": 151, "magnetic_order": "ferrimagnetic"}, "notes_on_the_results": {"notes": ["The anisotropy is not settled, since the spins' response to spin–orbit coupling comes out unstable. An unstable response may be the method's fault, or the calculated collinear order may be no minimum.", "The remaining notes are on the crystal's structure and ground state.", "The Ir ions lie on a symmetry axis and, by a rough count from the net moment, may have their d level partly filled, and no run started from a Jahn–Teller distortion that alternates from ion to ion. So r²SCAN+U could have missed a gap that needs such a distortion, or an order of the orbitals or charges.", "The crystal comes out as a metal with its U, which suits insulators: a U favours moments, and an order of charges or orbitals that would open a gap can be missed.", "Spin–orbit coupling takes the ground state's density of states at the Fermi level from 0.25 to 0.15 per eV per atom."]}, "run_times": {"this_calculation": ["r²SCAN single point with force-theorem magnetic anisotropy, stopped by an error, 3 runs (18 atoms, 245 k-points, spin-polarised): 31 to 70 s each on 16 vCPUs (AMD EPYC), summing to 2.3 min."]}}